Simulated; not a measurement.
{"formula": "ErMnO3", "space_group": "P6_3cm", "property": "Bader charges", "method": {"name": "r²SCAN+U (U = 1.7 eV on Mn), with Bader's analysis of the density", "program": "our DFT code", "known_error": "In our tests on ten compounds of lanthanides with 4f in the core, our DFT code's charge on the lanthanide was 0.03 to 0.08 e higher than VASP's, and no other element's differed by more."}, "notes": ["A Bader charge is not an oxidation state: in a salt it's usually smaller, and in an alloy it also counts how the atoms share the space.", "Our own script averages the atoms' charges, and gives any maximum of the density on a bond between two like atoms of a non-metal or metalloid to those atoms.", "The remaining notes are on the crystal's structure and ground state.", "Er is calculated as trivalent, with its 4f electrons held in the core, so their moment and levels are left out. Its PAW file is pslibrary's, regenerated with an added f projector that was set by agreement with VASP.", "In our tests on oxides, the gap in r²SCAN with a U missed measured ones by 0.5 eV on average, and was about as often too wide as too narrow.", "r²SCAN+U can choose the wrong magnetic order, or give one to a crystal that really has none."], "caution": "The crystal's structure or ground state is in some doubt; see the notes after the results.", "values": {"mean_charges_e": {"Er": 2.21, "Mn": 1.79, "O": -1.33}, "mean_basin_volumes_Å3": {"Er": 12.1, "Mn": 9.2, "O": 13.1}}, "structure": {"cell": {"a": 6.076, "c": 11.388}, "sites": [["Er", "2a", 0, 0, 0], ["Er", "4b", "1/3", "2/3", 0.0454], ["Mn", "6c", 0.3336, 0, 0.2758], ["O", "2a", 0, 0, 0.3007], ["O", "4b", "1/3", "2/3", 0.2547], ["O", "6c", 0.3051, 0, 0.1117], ["O", "6c", 0.361, 0, 0.4397]], "relaxed_in": "r²SCAN+U (U = 1.7 eV on Mn)", "starting_structure": "a measured one from the Crystallography Open Database"}, "ground_state": {"method": "r²SCAN+U", "program": "our DFT code", "energy_above_hull_meV_per_atom": 0, "magnetic_order_without_4f_moments": "ferrimagnetic", "kind_of_order_is_decided_in_this_method": false}, "notes_on_the_results": {"notes": ["The remaining notes are on the crystal's structure and ground state.", "The magnetic order is undecided, since the lowest states are too close to rank with confidence.", "The gap depends on the order: in r²SCAN+U and on the same k-points, another state, with opposed spins and no net moment, has a gap that is 0.06 eV wider."]}, "run_times": {"this_property": ["Our DFT code, r²SCAN+U single point with Bader charges (30 atoms, 320 k-points, spin-polarised): 2.3 min on 16 vCPUs (AMD EPYC)."]}}